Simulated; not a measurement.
{"formula": "K2CdSn", "space_group": "Cmcm", "property": "spin–orbit splittings at the band edges", "method": {"name": "r²SCAN with spin–orbit coupling", "program": "dft", "known_error": "In our tests on 11 semiconductors with no atom heavier than tellurium, r²SCAN's split-off energies were typically 5% under the measured ones (in Carrier and Wei, arXiv:cond-mat/0403409), while its gaps are usually too narrow, and its spin splittings have had only one test against measurement (Sakano et al., arXiv:1205.3005)."}, "notes": ["The bands, and so the gap, were made self-consistent with spin–orbit coupling, with no atom moved.", "The crystal has an inversion, which with time reversal keeps every level twofold, so no band's spins are split.", "Coordinates of k are in the reciprocal axes of the conventional cell.", "The remaining notes are on the crystal's structure and ground state.", "The crystal's relaxation began in space group Ama2 with 8 atoms in the primitive cell, and ended within 0.03 Å of the higher symmetry of space group Cmcm."], "caution": "The crystal's structure or ground state is in some doubt; see the notes after the results.", "values": {"r²SCAN_gap_without_the_coupling_eV": 0.17, "r²SCAN_gap_with_the_coupling_eV": 0.18, "valence_top_at": "zone-boundary point k = (1, 0, 0)", "conduction_bottom_at": "Γ", "valence_spin_splitting_meV": 0, "valence_spin_splitting_coefficient_α_eV_Å": 0, "conduction_spin_splitting_meV": 0, "conduction_spin_splitting_coefficient_α_eV_Å": 0}, "structure": {"cell": {"a": 10.928, "b": 8.58, "c": 6.457}, "sites": [["K", "8g", 0.172, 0.3567, 0.25], ["Cd", "4a", 0, 0, 0], ["Sn", "4c", 0, 0.7364, 0.25]], "relaxed_in": "r²SCAN", "starting_structure": "a calculated one from the Materials Project"}, "ground_state": {"method": "r²SCAN", "program": "dft", "energy_above_hull_meV_per_atom": 0, "magnetic_order": "none"}, "notes_on_the_results": {"notes": ["Without the coupling, neither edge is a threefold level that lies clear of the other bands, so no split-off energy is given.", "The remaining notes are on the crystal's structure and ground state.", "Learned potentials relaxed some other structures of this formula and put them higher, and DFT didn't calculate them, so one may still be lower.", "In r²SCAN, a gap as narrow as this crystal's is often half the real one, or less."]}, "run_times": {"this_property": ["r²SCAN+SOC single point with band energies (8 atoms, 75 k-points, with a search for the band edges over many further k-points): 26 s on 16 vCPUs (AMD EPYC)."]}}